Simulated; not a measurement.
{"formula": "BiInS3", "space_group": "P2_1/m", "property": "band gap", "method": {"name": "HSE06, without phonons or spin–orbit coupling, but for the values that name the coupling", "program": "dft", "known_error": "In our tests on 56 compounds of Tl, Pb or Bi, HSE06 without spin–orbit coupling missed the measured gap by 0.5 eV on average, and was usually too wide."}, "notes": ["HSE06's band edges were sought on its k-mesh, at points where the ground state's bands lie at or near their edges, and where its own levels pointed to a narrower gap. So a place that symmetry doesn't fix is usually taken from those bands, and is only rough.", "The change that spin–orbit coupling makes to the gap is from HSE06 made self-consistent with it.", "In our tests on 16 gaps under 4 eV, HSE06 with the coupling was 0.2 eV narrower than measured on average, and it can be 1 eV narrower in an ionic crystal.", "Coordinates of k are in the reciprocal axes of the conventional cell."], "caution": "The crystal's structure or ground state is in some doubt; see the notes after the results.", "values": {"band_gap_eV": 1.97, "gap_type": "indirect", "valence_top_at": "near k = (0.5, 0.17, −0.5)", "conduction_bottom_at": "near k = (0, 0, 0.33)", "least_direct_gap_eV": 2.17, "least_direct_gap_at": "near k = (0.04, 0, 0.44)", "band_gap_with_spin_orbit_eV": 1.4, "least_direct_gap_with_spin_orbit_eV": 1.53}, "measured": ["Measured on InBiS3 (Pnma): band gap 1.3 eV (film, 500 nm, optical absorption)."], "structure": {"cell": {"a": 6.536, "b": 3.887, "c": 9.791, "beta": 92.63}, "sites": [["Bi", "2e", 0.1094, 0.25, 0.3512], ["In", "2e", 0.7438, 0.25, 0.9946], ["S", "2e", 0.0715, 0.25, 0.8511], ["S", "2e", 0.4267, 0.25, 0.1474], ["S", "2e", 0.7481, 0.25, 0.48]], "relaxed_in": "r²SCAN+rVV10", "starting_structure": "a calculated one from the Materials Project"}, "ground_state": {"method": "r²SCAN+rVV10", "program": "dft", "energy_above_hull_meV_per_atom": 29, "band_gap_eV": 1.58, "band_gap_with_spin_orbit_eV": 1.08, "magnetic_order": "none"}, "notes_on_the_results": {"notes": ["The remaining notes are on the crystal's structure and ground state.", "The crystal lies 29 meV per atom above another structure of this formula, one built by analogy with a form of InSbS₃, in space group Pnma."]}, "run_times": {"this_property": ["HSE06 single point with band energies, 2 runs (10 atoms, bands at 5 k-points): 32 s (18 k-points) and 77 s (36 k-points) on 16 vCPUs (AMD EPYC).", "HSE06+SOC single point with band energies (10 atoms, 18 k-points, bands at 5 k-points): 3.8 min on 16 vCPUs (AMD EPYC).", "Together these used 90 vCPU-minutes."]}}